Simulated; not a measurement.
{"formula": "BaGeN", "space_group": "C2/m", "property": "plasma frequency and Fermi velocity", "method": {"name": "r²SCAN", "program": "The DFT code and BoltzTraP2 26.3.1", "known_error": "In our tests on 28 metals, its plasma frequencies missed the measured ones by 13% in the median and were mostly too high, most of all in the magnets Fe and FeSn, at 1.7 and 2.6 times the measured."}, "notes": ["BoltzTraP2 interpolated the bands from 574 irreducible k-points. The sums over the Fermi surface are at 300 K, without spin–orbit coupling. The plasma frequency is Drude's, unscreened. All electrons are taken to have one mean free path λ, which isn't calculated. Correlations that make electrons heavier are left out.", "These are the figures of the magnetic order that is given, and can change much with that order."], "caution": "Some of these results are doubtful; see the notes after them.", "values": {"plasma_frequency_eV": 1.03, "rms_fermi_velocity_1e5_m_per_s": 2.58, "resistivity_times_mean_free_path_1e-16_ohm_m2": 132, "lowest_plasma_frequency_eV": 0.5, "highest_plasma_frequency_eV": 1.41, "resistivity_times_mean_free_path_along_best_axis_1e-16_ohm_m2": 76.6, "resistivity_times_mean_free_path_along_worst_axis_1e-16_ohm_m2": 385}, "structure": {"cell": {"a": 7.392, "b": 4.207, "c": 9.162, "beta": 101.19}, "sites": [["Ba", "4i", 0.0781, 0, 0.3016], ["Ge", "4i", 0.32, 0, 0.9478], ["N", "4i", 0.4205, 0, 0.4632]], "relaxed_in": "r²SCAN", "starting_structure": "a calculated one from the Alexandria database"}, "ground_state": {"method": "r²SCAN", "program": "dft", "energy_above_hull_meV_per_atom": 77, "magnetic_order": "antiferromagnetic"}, "notes_on_the_results": {"notes": ["The plasma frequency is 1.41 eV at 2° from a, 0.96 along b and 0.50 at 2° from the normal to the ab plane, with a root mean square of 1.03. On their own k-mesh, these sums have 0.14 states per eV and atom at the Fermi level.", "The resistivity times λ is 76.6 × 10⁻¹⁶ Ω m² at 4° from a, 142 along b and 385 at 4° from the normal to the ab plane, with a harmonic mean of 132.", "In this method it has few carriers, whose number rests on a slight overlap of the bands, so these figures are only rough.", "The remaining notes are on the crystal's structure and ground state.", "Only some starts reach its moments, and DFT often gives such a metal moments that the real one lacks, so this one's may not be real.", "The ground state's bands, in r²SCAN, touch or overlap only slightly, and that functional can close a real gap."]}, "run_times": {"this_property": ["r²SCAN single point with band energies, 5 runs (12 atoms, 384 k-points, spin-polarised): from 24 s (bands at 80 k-points) to 50 s (bands at 574 k-points) on 16 vCPUs (AMD EPYC), summing to 3.2 min.", "BoltzTraP2, band interpolation and Boltzmann transport, 3 runs (12 atoms, 6 bands): from 3 s (80 irreducible k-points) to 4 s (574 irreducible k-points) on 4 vCPUs (AMD EPYC), summing to 10 s.", "Together these used 52 vCPU-minutes."]}}